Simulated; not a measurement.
{"formula": "Rb2Li2USe4", "space_group": "C2/m", "property": "Bader charges", "method": {"name": "r²SCAN+rVV10, with Bader's analysis of the density", "program": "our DFT code", "known_error": "In our tests on over 100 crystals, our DFT code's and VASP's mean charges of an element differed by 0.01 e in the median, and by about 0.3 e at most, in perchlorates, where our DFT code's match a calculation with all the electrons."}, "notes": ["Sites are numbered by element in the order of the structure's list, and are given only where an element's atoms differ by 0.05 e or more.", "A Bader charge is not an oxidation state: in a salt it's usually smaller, and in an alloy it also counts how the atoms share the space.", "Our own script averages the atoms' charges, and gives any maximum of the density on a bond between two like atoms of a non-metal or metalloid to those atoms.", "The values leave out spin–orbit coupling.", "The remaining notes are on the crystal's structure and ground state.", "A partly filled 5f shell has several states in r²SCAN, and a calculation can end in one that is up to 0.1 eV per atom above the lowest, with another gap and another ranking of the magnetic orders.", "The ground state's moments on uranium are the spins alone, without the orbital moments that spin–orbit coupling brings. The real moments on uranium, and their order, may be quite different, or they may vanish.", "r²SCAN puts the filled 5f levels of uranium too high and the empty ones too low, so the real gap may be much wider than r²SCAN's.", "With spin–orbit coupling a gap in r²SCAN+rVV10 is usually too narrow, so it needn't be nearer the real one than the gap without.", "r²SCAN+rVV10 can choose the wrong magnetic order, or give one to a crystal that really has none."], "structure": {"cell": {"a": 15.434, "b": 4.281, "c": 7.899, "beta": 109.72}, "sites": [["Rb", "4i", 0.137, 0, 0.5631], ["Li", "4i", 0.3184, 0, 0.0125], ["U", "2a", 0, 0, 0], ["Se", "4i", 0.1935, 0, 0.166], ["Se", "4i", 0.4835, 0, 0.2308]], "relaxed_in": "r²SCAN+rVV10", "starting_structure": "a calculated one from the Alexandria database"}, "values": {"mean_charges_e": {"Rb": 0.8, "Li": 0.87, "U": 1.99, "Se": -1.33}, "charges_of_unlike_sites_e": {"Se1": -1.41, "Se2": -1.26}, "mean_basin_volumes_Å3": {"Rb": 28.7, "Li": 3.6, "U": 21.0, "Se": 40.0}}, "ground_state": {"method": "r²SCAN+rVV10", "program": "our DFT code", "energy_above_hull_meV_per_atom": 0, "magnetic_order": "antiferromagnetic"}, "run_times": {"this_property": ["Our DFT code, r²SCAN+rVV10 single point with Bader charges (18 atoms, 96 k-points, spin-polarised): 12 min on 16 vCPUs (AMD EPYC)."]}}